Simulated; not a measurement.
{"formula": "Cs2TaSeBr5", "space_group": "I4mm", "property": "electric field gradients and quadrupole couplings", "method": {"name": "r²SCAN+rVV10", "program": "dft", "known_error": "In our tests on 74 crystals, 83 quadrupole couplings of various elements lay typically 10% from the measured ones, and within 25% four times in five, though small ones can be far off."}, "notes": ["The gradients are for atoms at rest. Vzz is the tensor's principal value of largest size. A coupling is the size of eQVzz/h, for the isotope's tabulated quadrupole moment Q (Stone, IAEA, INDC(NDS)-0833, 2021). A site's number counts its element's sites in the structure's order.", "Spin–orbit coupling is left out, which can move the gradients at and beside Ta. In our tests it moved some heavy elements' by next to nothing, and Bi's in Bi₂Se₃ by over half.", "The remaining notes are on the crystal's structure and ground state.", "The gap of a halide in r²SCAN+rVV10 is typically 25 to 35% too narrow, by our tests."], "values": {"sites": {"Cs": {"Vzz_1e21_V_per_m2": -2.05, "asymmetry": 0.47, "isotope": "133Cs", "quadrupole_coupling_size_MHz": 0.17, "highest_NQR_line_MHz": 0.036}, "Ta": {"Vzz_1e21_V_per_m2": -20.2, "asymmetry": 0.0, "isotope": "181Ta", "quadrupole_coupling_size_MHz": 1550, "highest_NQR_line_MHz": 332}, "Se": {"Vzz_1e21_V_per_m2": -12.5, "asymmetry": 0.0}, "Br1": {"Vzz_1e21_V_per_m2": 16.9, "asymmetry": 0.0, "Vzz_axis": "along c (towards a neighbouring Ta)", "isotope": "79Br", "quadrupole_coupling_size_MHz": 126, "highest_NQR_line_MHz": 63.1}, "Br2": {"Vzz_1e21_V_per_m2": 21.5, "asymmetry": 0.37, "Vzz_axis": "towards a neighbouring Ta", "isotope": "79Br", "quadrupole_coupling_size_MHz": 160, "highest_NQR_line_MHz": 82.0}}}, "structure": {"cell": {"a": 7.479, "c": 10.85}, "sites": [["Cs", "4b", 0, 0.5, 0], ["Ta", "2a", 0, 0, 0.226], ["Se", "2a", 0, 0, 0.0114], ["Br", "2a", 0, 0, 0.4812], ["Br", "8c", 0.2412, 0.2412, 0.2513]], "relaxed_in": "r²SCAN+rVV10", "starting_structure": "a guess, made by putting other elements into another crystal's structure, and relaxing or resizing it with learned potentials"}, "ground_state": {"method": "r²SCAN+rVV10", "program": "dft", "energy_above_hull_meV_per_atom": 0, "magnetic_order": "none"}, "notes_on_the_results": {"notes": ["By Löwdin's projections, Br1's p orbital along the axis of Vzz holds 1.74 electrons, and the two across it 1.84 each on average; Br2's p orbital along the axis of Vzz holds 1.65 electrons, and the two across it 1.81 each on average. These counts move charge from anions to cations, so they compare only between sites with like neighbours, and to about 0.03 electron. In our tests an imbalance of under 0.2 electron followed the gradient poorly."]}, "run_times": {"this_property": ["r²SCAN+rVV10 single point with electric field gradients (9 atoms, 5×5×5 k-mesh): 27 s on 4 vCPUs (Intel Xeon).", "r²SCAN+rVV10 single point (9 atoms, 5×5×5 k-mesh): 32 s on 4 vCPUs (Intel Xeon).", "Together these used 3.9 vCPU-minutes."]}}